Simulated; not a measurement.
{"material": "amorphous Al₀.₇Ta₀.₃O₁.₅₄N₀.₁₇ on GaN", "family": "amorphous insulators on GaN and silicon carbide", "design": {"channel": "GaN", "host": "Al", "guest": "Ta", "share": 0.3, "nitrogen": 0.1}, "what": "one periodic stack of amorphous Al₀.₇Ta₀.₃O₁.₅₄N₀.₁₇ and GaN(0001), with two interfaces", "formula": "Al31Ga120Ta13H18N128O76", "method": "Quenched from the melt with the learned potential PET-MAD, and partly relaxed in r²SCAN with the channel's inner planes held. The barriers use this stack's line-up, HSE06 edges for the channel, and dielectric-dependent PBE0 edges for the vibrating glass. The channel is two mirrored halves, whose backs are capped with hydrogen and face each other across a gap.", "check_against_measurements": {"summary": "Barriers for holes were compared with 18 photoemission values from three groups, mostly of simple oxides on GaN. A change of insulator within one group's values was 0.63 eV off, against 1.03 eV for predicting no change, but among the metal oxides alone it was hardly better than predicting no change. Barriers for electrons failed the same check (1.6 eV off, no better than no change), and oxynitrides, the interface's own dipole and the other properties are unchecked.", "properties": {"barrier for holes": {"bar": "missed, with an error in a change of 0.63 eV, where 0.5 was allowed and predicting no change gives 1.03", "least_change_taken_as_resolved": "0.65 eV"}}, "failed": {"barrier for electrons": "an error in a change of 1.63 eV, against a bar of 0.50 and 1.60 for predicting no change"}}, "known_limit": "Against 12 measured cases on GaN and SiC, ten of this method's conduction edges were within about 0.8 eV, as often high as low. MgO's was about 3 eV too low, and that of an oxide of Al and Ti 1.5 eV too high. So a change in the barrier for electrons between insulators was no better than predicting none.", "caveats": ["By our own rule, a cell is partly crystallised if its cations' strongest Bragg peak is over half a perfect crystal's. Glassy ones have 0.15 to 0.4 of it, and some lie between.", "The hybrid's gaps of these glasses can miss those of real films by about 2 eV either way. Silica's is 9.9 eV against a measured 8.9 (Afanas'ev and Stesmans, 2000), and MgO's barriers on GaN are 2.3 eV for holes and 0.1 for electrons, against a measured 1.2 and 2.8 (Supardan and colleagues, 2019)."], "against_photoemission": "This very pair wasn't compared. In the check's Al₂O₃ on GaN, the insulator's conduction edge over the channel's valence edge is 0.13 eV above the median of 3 series of measurements (whose values span 0.8 eV), and the barrier for holes is within 0.1 eV of the median of 2 series of measurements (whose values span 0.8 eV). Nitrogen moves the valence edge, and this design may miss by another amount.", "quench_ps": 13.8, "partly_crystallised": false, "strongest_bragg_peak_of_the_cations": 0.26, "barriers_ev": {"electrons": 1.794, "holes": 1.126}, "r2scan_gap_at_one_k_point_ev": 2.125, "largest_force_left_ev_angstrom": 0.061, "structure_from_learned_potential": {"lattice_angstrom": [[9.567, 5.524, 0.0], [-9.567, 5.524, 0.0], [0.0, 0.0, 45.818]], "sites_fractional": [["Ga", 0.0012, 0.506, 0.6106], ["Ga", 0.1698, 0.8385, 0.6127], ["Ga", 0.0029, 0.0005, 0.6129], ["Ga", 0.1667, 0.3392, 0.6133], ["Ga", 0.329, 0.6608, 0.6116], ["Ga", 0.335, 0.1737, 0.6132], ["Ga", 0.5032, 0.5024, 0.6105], ["Ga", 0.6691, 0.8371, 0.6142], ["Ga", 0.4973, 0.9995, 0.6133], ["Ga", 0.6663, 0.3294, 0.6108], ["Ga", 0.8377, 0.6717, 0.6126], ["Ga", 0.8346, 0.1688, 0.6109], ["N", 0.1667, 0.6722, 0.5977], ["N", 0.3353, 0.0065, 0.5989], ["N", 0.1673, 0.1704, 0.599], ["N", 0.3353, 0.4967, 0.5971], ["N", 0.4978, 0.8319, 0.5998], ["N", 0.5019, 0.3335, 0.5977], ["N", 0.6708, 0.6723, 0.5989], ["N", 0.8377, 0.0031, 0.5987], ["N", 0.6653, 0.1622, 0.598], ["N", 0.83, 0.5005, 0.5981], ["N", 0.0032, 0.8368, 0.5979], ["N", 0.0009, 0.3377, 0.598], ["Ga", 0.1668, 0.6679, 0.5555], ["Ga", 0.3336, 0.0011, 0.5562], ["Ga", 0.1668, 0.1671, 0.5563], ["Ga", 0.3331, 0.4989, 0.5552], ["Ga", 0.5, 0.8332, 0.5565], ["Ga", 0.4996, 0.3327, 0.5554], ["Ga", 0.6678, 0.668, 0.5561], ["Ga", 0.8342, 1.0, 0.556], ["Ga", 0.6661, 0.1657, 0.5554], ["Ga", 0.8327, 0.5003, 0.5556], ["Ga", 0.0007, 0.834, 0.5557], ["Ga", 0.0007, 0.3338, 0.5556], ["N", 0.0, 0.5, 0.5417], ["N", 0.1667, 0.8333, 0.5417], ["N", 0.0, 0.0, 0.5417], ["N", 0.1667, 0.3333, 0.5417], ["N", 0.3333, 0.6667, 0.5417], ["N", 0.3333, 0.1667, 0.5417], ["N", 0.5, 0.5, 0.5417], ["N", 0.6667, 0.8333, 0.5417], ["N", 0.5, 0.0, 0.5417], ["N", 0.6667, 0.3333, 0.5417], ["N", 0.8333, 0.6667, 0.5417], ["N", 0.8333, 0.1667, 0.5417], ["Ga", 0.0, 0.5, 0.499], ["Ga", 0.1667, 0.8333, 0.499], ["Ga", 0.0, 0.0, 0.499], ["Ga", 0.1667, 0.3333, 0.499], ["Ga", 0.3333, 0.6667, 0.499], ["Ga", 0.3333, 0.1667, 0.499], ["Ga", 0.5, 0.5, 0.499], ["Ga", 0.6667, 0.8333, 0.499], ["Ga", 0.5, 0.0, 0.499], ["Ga", 0.6667, 0.3333, 0.499], ["Ga", 0.8333, 0.6667, 0.499], ["Ga", 0.8333, 0.1667, 0.499], ["N", 0.1667, 0.6667, 0.485], ["N", 0.3333, 1.0, 0.485], ["N", 0.1667, 0.1667, 0.485], ["N", 0.3333, 0.5, 0.485], ["N", 0.5, 0.8333, 0.485], ["N", 0.5, 0.3333, 0.485], ["N", 0.6667, 0.6667, 0.485], ["N", 0.8333, 1.0, 0.485], ["N", 0.6667, 0.1667, 0.485], ["N", 0.8333, 0.5, 0.485], ["N", 0.0, 0.8333, 0.485], ["N", 1.0, 0.3333, 0.485], ["Ga", 0.1667, 0.6667, 0.4423], ["Ga", 0.3333, 1.0, 0.4423], ["Ga", 0.1667, 0.1667, 0.4423], ["Ga", 0.3333, 0.5, 0.4423], ["Ga", 0.5, 0.8333, 0.4423], ["Ga", 0.5, 0.3333, 0.4423], ["Ga", 0.6667, 0.6667, 0.4423], ["Ga", 0.8333, 1.0, 0.4423], ["Ga", 0.6667, 0.1667, 0.4423], ["Ga", 0.8333, 0.5, 0.4423], ["Ga", 0.0, 0.8333, 0.4423], ["Ga", 1.0, 0.3333, 0.4423], ["N", 0.0, 0.5, 0.4283], ["N", 0.1667, 0.8333, 0.4283], ["N", 0.0, 0.0, 0.4283], ["N", 0.1667, 0.3333, 0.4283], ["N", 0.3333, 0.6667, 0.4283], ["N", 0.3333, 0.1667, 0.4283], ["N", 0.5, 0.5, 0.4283], ["N", 0.6667, 0.8333, 0.4283], ["N", 0.5, 0.0, 0.4283], ["N", 0.6667, 0.3333, 0.4283], ["N", 0.8333, 0.6667, 0.4283], ["N", 0.8333, 0.1667, 0.4283], ["Ga", 0.0, 0.5, 0.3856], ["Ga", 0.1667, 0.8333, 0.3856], ["Ga", 0.0, 0.0, 0.3856], ["Ga", 0.1667, 0.3333, 0.3856], ["Ga", 0.3333, 0.6667, 0.3856], ["Ga", 0.3333, 0.1667, 0.3856], ["Ga", 0.5, 0.5, 0.3856], ["Ga", 0.6667, 0.8333, 0.3856], ["Ga", 0.5, 0.0, 0.3856], ["Ga", 0.6667, 0.3333, 0.3856], ["Ga", 0.8333, 0.6667, 0.3856], ["Ga", 0.8333, 0.1667, 0.3856], ["N", 0.1667, 0.6667, 0.3717], ["N", 0.3333, 1.0, 0.3717], ["N", 0.1667, 0.1667, 0.3717], ["N", 0.3333, 0.5, 0.3717], ["N", 0.5, 0.8333, 0.3717], ["N", 0.5, 0.3333, 0.3717], ["N", 0.6667, 0.6667, 0.3717], ["N", 0.8333, 1.0, 0.3717], ["N", 0.6667, 0.1667, 0.3717], ["N", 0.8333, 0.5, 0.3717], ["N", 0.0, 0.8333, 0.3717], ["N", 1.0, 0.3333, 0.3717], ["H", 0.3333, 1.0, 0.3494], ["H", 0.1667, 0.1667, 0.3494], ["H", 0.3333, 0.5, 0.3494], ["H", 0.5, 0.8333, 0.3494], ["H", 0.6667, 0.6667, 0.3494], ["H", 0.6667, 0.1667, 0.3494], ["H", 0.8333, 0.5, 0.3494], ["H", 0.0, 0.8333, 0.3494], ["H", 1.0, 0.3333, 0.3494], ["Ga", 0.9997, 0.5012, 0.0027], ["Ga", 0.1631, 0.8327, 0.0008], ["Ga", 0.9985, 0.0027, 0.0022], ["Ga", 0.1656, 0.3343, 0.9999], ["Ga", 0.3443, 0.6706, 0.0011], ["Ga", 0.3349, 0.165, 0.9999], ["Ga", 0.4989, 0.4971, 0.0002], ["Ga", 0.6748, 0.8414, 0.0026], ["Ga", 0.5001, 0.9981, 0.9988], ["Ga", 0.6651, 0.3319, 0.9995], ["Ga", 0.8278, 0.6643, 0.9983], ["Ga", 0.8351, 0.1681, 0.999], ["N", 0.1731, 0.67, 0.0132], ["N", 0.33, 0.9972, 0.0143], ["N", 0.1705, 0.1701, 0.0138], ["N", 0.334, 0.4991, 0.0138], ["N", 0.5057, 0.8375, 0.0152], ["N", 0.4987, 0.3315, 0.0139], ["N", 0.6642, 0.665, 0.0137], ["N", 0.8386, 0.0079, 0.0167], ["N", 0.6675, 0.1682, 0.0132], ["N", 0.8289, 0.5003, 0.0138], ["N", 0.9937, 0.8295, 0.0136], ["N", 0.0017, 0.3364, 0.0142], ["Ga", 0.1683, 0.6677, 0.0567], ["Ga", 0.3334, 0.9998, 0.0566], ["Ga", 0.1679, 0.1676, 0.0566], ["Ga", 0.3334, 0.4996, 0.0567], ["Ga", 0.5011, 0.8347, 0.0572], ["Ga", 0.4998, 0.3328, 0.0566], ["Ga", 0.6665, 0.6662, 0.0566], ["Ga", 0.8341, 0.0016, 0.0579], ["Ga", 0.6671, 0.1668, 0.056], ["Ga", 0.8317, 0.5, 0.0567], ["Ga", 0.9986, 0.8324, 0.0567], ["Ga", 0.9998, 0.3326, 0.0568], ["N", 0.0, 0.5, 0.0707], ["N", 0.1667, 0.8333, 0.0707], ["N", 0.0, 0.0, 0.0707], ["N", 0.1667, 0.3333, 0.0707], ["N", 0.3333, 0.6667, 0.0707], ["N", 0.3333, 0.1667, 0.0707], ["N", 0.5, 0.5, 0.0707], ["N", 0.6667, 0.8333, 0.0707], ["N", 0.5, 0.0, 0.0707], ["N", 0.6667, 0.3333, 0.0707], ["N", 0.8333, 0.6667, 0.0707], ["N", 0.8333, 0.1667, 0.0707], ["Ga", 0.0, 0.5, 0.1134], ["Ga", 0.1667, 0.8333, 0.1134], ["Ga", 0.0, 0.0, 0.1134], ["Ga", 0.1667, 0.3333, 0.1134], ["Ga", 0.3333, 0.6667, 0.1134], ["Ga", 0.3333, 0.1667, 0.1134], ["Ga", 0.5, 0.5, 0.1134], ["Ga", 0.6667, 0.8333, 0.1134], ["Ga", 0.5, 0.0, 0.1134], ["Ga", 0.6667, 0.3333, 0.1134], ["Ga", 0.8333, 0.6667, 0.1134], ["Ga", 0.8333, 0.1667, 0.1134], ["N", 0.1667, 0.6667, 0.1273], ["N", 0.3333, 1.0, 0.1273], ["N", 0.1667, 0.1667, 0.1273], ["N", 0.3333, 0.5, 0.1273], ["N", 0.5, 0.8333, 0.1273], ["N", 0.5, 0.3333, 0.1273], ["N", 0.6667, 0.6667, 0.1273], ["N", 0.8333, 1.0, 0.1273], ["N", 0.6667, 0.1667, 0.1273], ["N", 0.8333, 0.5, 0.1273], ["N", 0.0, 0.8333, 0.1273], ["N", 1.0, 0.3333, 0.1273], ["Ga", 0.1667, 0.6667, 0.1701], ["Ga", 0.3333, 1.0, 0.1701], ["Ga", 0.1667, 0.1667, 0.1701], ["Ga", 0.3333, 0.5, 0.1701], ["Ga", 0.5, 0.8333, 0.1701], ["Ga", 0.5, 0.3333, 0.1701], ["Ga", 0.6667, 0.6667, 0.1701], ["Ga", 0.8333, 1.0, 0.1701], ["Ga", 0.6667, 0.1667, 0.1701], ["Ga", 0.8333, 0.5, 0.1701], ["Ga", 0.0, 0.8333, 0.1701], ["Ga", 1.0, 0.3333, 0.1701], ["N", 0.0, 0.5, 0.184], ["N", 0.1667, 0.8333, 0.184], ["N", 0.0, 0.0, 0.184], ["N", 0.1667, 0.3333, 0.184], ["N", 0.3333, 0.6667, 0.184], ["N", 0.3333, 0.1667, 0.184], ["N", 0.5, 0.5, 0.184], ["N", 0.6667, 0.8333, 0.184], ["N", 0.5, 0.0, 0.184], ["N", 0.6667, 0.3333, 0.184], ["N", 0.8333, 0.6667, 0.184], ["N", 0.8333, 0.1667, 0.184], ["Ga", 0.0, 0.5, 0.2267], ["Ga", 0.1667, 0.8333, 0.2267], ["Ga", 0.0, 0.0, 0.2267], ["Ga", 0.1667, 0.3333, 0.2267], ["Ga", 0.3333, 0.6667, 0.2267], ["Ga", 0.3333, 0.1667, 0.2267], ["Ga", 0.5, 0.5, 0.2267], ["Ga", 0.6667, 0.8333, 0.2267], ["Ga", 0.5, 0.0, 0.2267], ["Ga", 0.6667, 0.3333, 0.2267], ["Ga", 0.8333, 0.6667, 0.2267], ["Ga", 0.8333, 0.1667, 0.2267], ["N", 0.1667, 0.6667, 0.2407], ["N", 0.3333, 1.0, 0.2407], ["N", 0.1667, 0.1667, 0.2407], ["N", 0.3333, 0.5, 0.2407], ["N", 0.5, 0.8333, 0.2407], ["N", 0.5, 0.3333, 0.2407], ["N", 0.6667, 0.6667, 0.2407], ["N", 0.8333, 1.0, 0.2407], ["N", 0.6667, 0.1667, 0.2407], ["N", 0.8333, 0.5, 0.2407], ["N", 0.0, 0.8333, 0.2407], ["N", 1.0, 0.3333, 0.2407], ["H", 0.3333, 1.0, 0.263], ["H", 0.1667, 0.1667, 0.263], ["H", 0.3333, 0.5, 0.263], ["H", 0.5, 0.8333, 0.263], ["H", 0.6667, 0.6667, 0.263], ["H", 0.6667, 0.1667, 0.263], ["H", 0.8333, 0.5, 0.263], ["H", 0.0, 0.8333, 0.263], ["H", 1.0, 0.3333, 0.263], ["O", 0.652, 0.5115, 0.9028], ["Al", 0.889, 0.0425, 0.9433], ["O", 0.3722, 0.5701, 0.7036], ["Al", 0.0363, 0.82, 0.7954], ["Ta", 0.4437, 0.7047, 0.8093], ["Al", 0.5048, 0.1517, 0.9431], ["Al", 0.7054, 0.2647, 0.772], ["O", 0.195, 0.985, 0.6968], ["O", 0.7238, 0.6333, 0.7414], ["O", 0.9668, 0.4753, 0.6502], ["Al", 0.3067, 0.4456, 0.873], ["O", 0.2436, 0.1122, 0.8527], ["O", 0.4081, 0.6896, 0.9621], ["O", 0.0056, 0.8616, 0.8666], ["O", 0.4349, 0.7739, 0.845], ["Al", 0.9735, 0.4047, 0.7287], ["Al", 0.981, 0.3367, 0.6682], ["Ta", 0.1008, 0.08, 0.8782], ["N", 0.364, 0.4295, 0.7584], ["O", 0.1379, 0.4286, 0.8668], ["O", 0.3146, 0.5081, 0.9107], ["N", 0.947, 0.0545, 0.8504], ["O", 0.4627, 0.5168, 0.8563], ["Al", 0.4976, 0.9278, 0.7543], ["O", 0.8827, 0.6513, 0.7892], ["O", 0.1704, 0.2102, 0.7058], ["O", 0.9842, 0.5333, 0.9642], ["O", 0.8668, 0.1691, 0.9606], ["O", 0.5924, 0.4832, 0.7899], ["O", 0.8519, 0.3416, 0.6952], ["Al", 0.8243, 0.1232, 0.851], ["O", 0.0321, 0.9946, 0.6537], ["O", 0.7119, 0.4831, 0.6901], ["Al", 0.6446, 0.4753, 0.9394], ["Al", 0.216, 0.3979, 0.7822], ["O", 0.03, 0.4481, 0.9166], ["O", 0.1162, 0.8312, 0.959], ["O", 0.5519, 0.1758, 0.9071], ["O", 0.8997, 0.0668, 0.6995], ["O", 0.4866, 0.8503, 0.9036], ["Ta", 0.2679, 0.4004, 0.7217], ["Al", 0.7635, 0.0127, 0.6732], ["Al", 0.7462, 0.7648, 0.9385], ["O", 0.6418, 0.2952, 0.6513], ["Al", 0.4384, 0.5809, 0.9384], ["N", 0.4878, 0.9929, 0.9588], ["O", 0.6229, 0.7353, 0.8015], ["O", 0.1037, 0.2806, 0.6525], ["Al", 0.6292, 0.1562, 0.8768], ["Ta", 0.5568, 0.464, 0.7508], ["Al", 0.4589, 0.138, 0.7376], ["O", 0.8186, 0.9122, 0.9148], ["O", 0.4802, 0.0028, 0.6539], ["O", 0.2855, 0.5307, 0.8075], ["O", 0.5875, 0.703, 0.9204], ["O", 0.6007, 0.3184, 0.7482], ["N", 0.8166, 0.2808, 0.8647], ["N", 0.0693, 0.8505, 0.7564], ["O", 0.1746, 0.8765, 0.8189], ["Ta", 0.922, 0.6896, 0.7351], ["Ta", 0.1255, 0.3474, 0.921], ["O", 0.6813, 0.0171, 0.8742], ["O", 0.9477, 0.8568, 0.7096], ["Al", 0.6553, 0.8598, 0.8944], ["O", 0.9418, 0.5323, 0.7434], ["O", 0.2955, 0.7643, 0.6905], ["O", 0.0269, 0.0244, 0.9618], ["Ta", 0.1067, 0.0143, 0.7335], ["O", 0.2929, 0.1202, 0.7471], ["Al", 0.8479, 0.5234, 0.8194], ["Ta", 0.8203, 0.0684, 0.7357], ["Ta", 0.0621, 0.6599, 0.9346], ["Al", 0.1579, 0.1625, 0.6678], ["O", 0.1069, 0.4423, 0.6979], ["O", 0.771, 0.3638, 0.802], ["O", 0.2439, 0.7247, 0.9292], ["O", 1.0, 0.1579, 0.9131], ["O", 0.7488, 0.8748, 0.966], ["O", 0.7913, 0.6428, 0.9549], ["Al", 0.0259, 0.8391, 0.6737], ["Ta", 0.9831, 0.4539, 0.8723], ["O", 0.1439, 0.0019, 0.9102], ["Ta", 0.5321, 0.3664, 0.6755], ["O", 0.6964, 0.7731, 0.8673], ["O", 0.921, 0.8823, 0.8092], ["O", 0.6903, 0.8662, 0.6528], ["O", 0.3344, 0.1356, 0.9586], ["Al", 0.1646, 0.0069, 0.9468], ["O", 0.8906, 0.686, 0.6513], ["O", 0.9983, 0.6752, 0.6971], ["O", 0.1238, 0.2459, 0.8029], ["O", 0.2484, 0.8495, 0.871], ["O", 0.673, 0.0581, 0.6992], ["O", 0.1817, 0.3584, 0.9593], ["O", 0.9887, 0.6321, 0.8958], ["O", 0.6536, 0.9225, 0.7485], ["Al", 0.8544, 0.8273, 0.848], ["O", 0.6291, 0.3259, 0.9585], ["O", 0.4474, 0.385, 0.7105], ["O", 0.5533, 0.0983, 0.7674], ["N", 0.9664, 0.0557, 0.7585], ["O", 0.8234, 0.1758, 0.6526], ["O", 0.5235, 0.4896, 0.65], ["O", 0.4762, 0.0486, 0.8535], ["Al", 0.7189, 0.6482, 0.803], ["O", 0.1196, 0.3971, 0.7498], ["Al", 0.4207, 0.8791, 0.8709], ["Al", 0.0688, 0.7447, 0.8623], ["Al", 0.6766, 0.2023, 0.6811], ["Ta", 0.3427, 0.9443, 0.6838], ["O", 0.8351, 0.2436, 0.749], ["Al", 0.26, 0.5997, 0.6818], ["Ta", 0.9585, 0.0786, 0.8034], ["O", 0.1841, 0.8604, 0.6529], ["O", 0.4096, 0.8006, 0.7806], ["O", 0.8119, 0.1098, 0.8106], ["O", 0.5082, 0.1787, 0.6976], ["O", 0.2232, 0.2784, 0.8901], ["O", 0.402, 0.9575, 0.7266], ["Al", 0.8787, 0.5409, 0.6733], ["Al", 0.4217, 0.8329, 0.9396], ["N", 0.7665, 0.62, 0.8396], ["Al", 0.2961, 0.9922, 0.8444], ["Al", 0.6338, 0.5819, 0.869], ["O", 0.26, 0.5732, 0.6456], ["N", 0.0053, 0.5796, 0.8416], ["O", 0.5042, 0.4894, 0.9585], ["O", 0.3305, 0.2097, 0.6542]]}, "structure_after_r2scan": {"lattice_angstrom": [[9.567, 5.524, 0.0], [-9.567, 5.524, 0.0], [0.0, 0.0, 45.818]], "sites_fractional": [["Ga", 0.9997, 0.503, 0.6111], ["Ga", 0.1688, 0.8361, 0.6126], ["Ga", 0.0016, 0.9977, 0.6129], ["Ga", 0.1648, 0.3372, 0.6137], ["Ga", 0.3265, 0.6574, 0.6116], ["Ga", 0.3333, 0.1713, 0.6131], ["Ga", 0.5026, 0.4999, 0.6107], ["Ga", 0.6671, 0.834, 0.6139], ["Ga", 0.4954, 0.9966, 0.6131], ["Ga", 0.6646, 0.3261, 0.611], ["Ga", 0.8371, 0.6698, 0.6126], ["Ga", 0.8325, 0.1652, 0.6109], ["N", 0.1646, 0.6693, 0.5977], ["N", 0.3339, 0.0046, 0.5989], ["N", 0.1658, 0.1684, 0.5991], ["N", 0.3345, 0.4942, 0.5973], ["N", 0.4956, 0.8289, 0.5997], ["N", 0.5009, 0.3311, 0.5978], ["N", 0.6698, 0.6696, 0.599], ["N", 0.8364, 0.0004, 0.5987], ["N", 0.6639, 0.1598, 0.5979], ["N", 0.8287, 0.498, 0.5984], ["N", 0.0024, 0.8347, 0.5979], ["N", 0.9989, 0.3349, 0.5982], ["Ga", 0.1664, 0.6675, 0.5555], ["Ga", 0.3334, 0.001, 0.5562], ["Ga", 0.1666, 0.167, 0.5564], ["Ga", 0.3331, 0.4985, 0.5554], ["Ga", 0.4995, 0.8327, 0.5565], ["Ga", 0.4996, 0.3325, 0.5555], ["Ga", 0.6676, 0.6676, 0.5561], ["Ga", 0.8342, 0.9998, 0.5561], ["Ga", 0.666, 0.1654, 0.5555], ["Ga", 0.8325, 0.5001, 0.5558], ["Ga", 0.0006, 0.8338, 0.5557], ["Ga", 0.0005, 0.3336, 0.5557], ["N", 0.0, 0.5, 0.5417], ["N", 0.1667, 0.8333, 0.5417], ["N", 0.0, 0.0, 0.5417], ["N", 0.1667, 0.3333, 0.5417], ["N", 0.3333, 0.6667, 0.5417], ["N", 0.3333, 0.1667, 0.5417], ["N", 0.5, 0.5, 0.5417], ["N", 0.6667, 0.8333, 0.5417], ["N", 0.5, 0.0, 0.5417], ["N", 0.6667, 0.3333, 0.5417], ["N", 0.8333, 0.6667, 0.5417], ["N", 0.8333, 0.1667, 0.5417], ["Ga", 0.0, 0.5, 0.499], ["Ga", 0.1667, 0.8333, 0.499], ["Ga", 0.0, 0.0, 0.499], ["Ga", 0.1667, 0.3333, 0.499], ["Ga", 0.3333, 0.6667, 0.499], ["Ga", 0.3333, 0.1667, 0.499], ["Ga", 0.5, 0.5, 0.499], ["Ga", 0.6667, 0.8333, 0.499], ["Ga", 0.5, 0.0, 0.499], ["Ga", 0.6667, 0.3333, 0.499], ["Ga", 0.8333, 0.6667, 0.499], ["Ga", 0.8333, 0.1667, 0.499], ["N", 0.1667, 0.6667, 0.485], ["N", 0.3333, 1.0, 0.485], ["N", 0.1667, 0.1667, 0.485], ["N", 0.3333, 0.5, 0.485], ["N", 0.5, 0.8333, 0.485], ["N", 0.5, 0.3333, 0.485], ["N", 0.6667, 0.6667, 0.485], ["N", 0.8333, 1.0, 0.485], ["N", 0.6667, 0.1667, 0.485], ["N", 0.8333, 0.5, 0.485], ["N", 0.0, 0.8333, 0.485], ["N", 1.0, 0.3333, 0.485], ["Ga", 0.1667, 0.6667, 0.4423], ["Ga", 0.3333, 1.0, 0.4423], ["Ga", 0.1667, 0.1667, 0.4423], ["Ga", 0.3333, 0.5, 0.4423], ["Ga", 0.5, 0.8333, 0.4423], ["Ga", 0.5, 0.3333, 0.4423], ["Ga", 0.6667, 0.6667, 0.4423], ["Ga", 0.8333, 1.0, 0.4423], ["Ga", 0.6667, 0.1667, 0.4423], ["Ga", 0.8333, 0.5, 0.4423], ["Ga", 0.0, 0.8333, 0.4423], ["Ga", 1.0, 0.3333, 0.4423], ["N", 0.0, 0.5, 0.4283], ["N", 0.1667, 0.8333, 0.4283], ["N", 0.0, 0.0, 0.4283], ["N", 0.1667, 0.3333, 0.4283], ["N", 0.3333, 0.6667, 0.4283], ["N", 0.3333, 0.1667, 0.4283], ["N", 0.5, 0.5, 0.4283], ["N", 0.6667, 0.8333, 0.4283], ["N", 0.5, 0.0, 0.4283], ["N", 0.6667, 0.3333, 0.4283], ["N", 0.8333, 0.6667, 0.4283], ["N", 0.8333, 0.1667, 0.4283], ["Ga", 0.0, 0.5, 0.3856], ["Ga", 0.1667, 0.8333, 0.3856], ["Ga", 0.0, 0.0, 0.3856], ["Ga", 0.1667, 0.3333, 0.3856], ["Ga", 0.3333, 0.6667, 0.3856], ["Ga", 0.3333, 0.1667, 0.3856], ["Ga", 0.5, 0.5, 0.3856], ["Ga", 0.6667, 0.8333, 0.3856], ["Ga", 0.5, 0.0, 0.3856], ["Ga", 0.6667, 0.3333, 0.3856], ["Ga", 0.8333, 0.6667, 0.3856], ["Ga", 0.8333, 0.1667, 0.3856], ["N", 0.1667, 0.6667, 0.3717], ["N", 0.3333, 1.0, 0.3717], ["N", 0.1667, 0.1667, 0.3717], ["N", 0.3333, 0.5, 0.3717], ["N", 0.5, 0.8333, 0.3717], ["N", 0.5, 0.3333, 0.3717], ["N", 0.6667, 0.6667, 0.3717], ["N", 0.8333, 1.0, 0.3717], ["N", 0.6667, 0.1667, 0.3717], ["N", 0.8333, 0.5, 0.3717], ["N", 0.0, 0.8333, 0.3717], ["N", 1.0, 0.3333, 0.3717], ["H", 0.3333, 1.0, 0.3494], ["H", 0.1667, 0.1667, 0.3494], ["H", 0.3333, 0.5, 0.3494], ["H", 0.5, 0.8333, 0.3494], ["H", 0.6667, 0.6667, 0.3494], ["H", 0.6667, 0.1667, 0.3494], ["H", 0.8333, 0.5, 0.3494], ["H", 0.0, 0.8333, 0.3494], ["H", 1.0, 0.3333, 0.3494], ["Ga", 0.9997, 0.5012, 0.0021], ["Ga", 0.1634, 0.8321, 0.0002], ["Ga", 0.9986, 0.0022, 0.0019], ["Ga", 0.1658, 0.3342, 0.9994], ["Ga", 0.3447, 0.67, 0.0007], ["Ga", 0.3349, 0.1649, 0.9996], ["Ga", 0.4989, 0.4964, 0.0001], ["Ga", 0.6754, 0.8409, 0.0024], ["Ga", 0.4991, 0.9969, 0.9986], ["Ga", 0.665, 0.3311, 0.9993], ["Ga", 0.8281, 0.664, 0.998], ["Ga", 0.8348, 0.1674, 0.9988], ["N", 0.1735, 0.6698, 0.013], ["N", 0.3296, 0.9971, 0.0142], ["N", 0.1707, 0.1702, 0.0136], ["N", 0.3342, 0.4987, 0.0137], ["N", 0.5061, 0.8366, 0.015], ["N", 0.499, 0.3311, 0.0138], ["N", 0.6647, 0.6643, 0.0137], ["N", 0.8392, 0.0077, 0.0166], ["N", 0.6672, 0.1675, 0.0131], ["N", 0.8291, 0.4999, 0.0136], ["N", 0.9944, 0.8294, 0.0134], ["N", 0.0019, 0.3363, 0.0139], ["Ga", 0.1684, 0.6678, 0.0565], ["Ga", 0.3332, 0.9998, 0.0565], ["Ga", 0.1679, 0.1677, 0.0564], ["Ga", 0.3334, 0.4996, 0.0565], ["Ga", 0.5011, 0.8347, 0.057], ["Ga", 0.4998, 0.3327, 0.0565], ["Ga", 0.6667, 0.6662, 0.0564], ["Ga", 0.8343, 0.0017, 0.0578], ["Ga", 0.667, 0.1666, 0.0559], ["Ga", 0.8316, 0.4999, 0.0565], ["Ga", 0.9986, 0.8323, 0.0564], ["Ga", 0.9999, 0.3327, 0.0565], ["N", 0.0, 0.5, 0.0707], ["N", 0.1667, 0.8333, 0.0707], ["N", 0.0, 0.0, 0.0707], ["N", 0.1667, 0.3333, 0.0707], ["N", 0.3333, 0.6667, 0.0707], ["N", 0.3333, 0.1667, 0.0707], ["N", 0.5, 0.5, 0.0707], ["N", 0.6667, 0.8333, 0.0707], ["N", 0.5, 0.0, 0.0707], ["N", 0.6667, 0.3333, 0.0707], ["N", 0.8333, 0.6667, 0.0707], ["N", 0.8333, 0.1667, 0.0707], ["Ga", 0.0, 0.5, 0.1134], ["Ga", 0.1667, 0.8333, 0.1134], ["Ga", 0.0, 0.0, 0.1134], ["Ga", 0.1667, 0.3333, 0.1134], ["Ga", 0.3333, 0.6667, 0.1134], ["Ga", 0.3333, 0.1667, 0.1134], ["Ga", 0.5, 0.5, 0.1134], ["Ga", 0.6667, 0.8333, 0.1134], ["Ga", 0.5, 0.0, 0.1134], ["Ga", 0.6667, 0.3333, 0.1134], ["Ga", 0.8333, 0.6667, 0.1134], ["Ga", 0.8333, 0.1667, 0.1134], ["N", 0.1667, 0.6667, 0.1273], ["N", 0.3333, 1.0, 0.1273], ["N", 0.1667, 0.1667, 0.1273], ["N", 0.3333, 0.5, 0.1273], ["N", 0.5, 0.8333, 0.1273], ["N", 0.5, 0.3333, 0.1273], ["N", 0.6667, 0.6667, 0.1273], ["N", 0.8333, 1.0, 0.1273], ["N", 0.6667, 0.1667, 0.1273], ["N", 0.8333, 0.5, 0.1273], ["N", 0.0, 0.8333, 0.1273], ["N", 1.0, 0.3333, 0.1273], ["Ga", 0.1667, 0.6667, 0.1701], ["Ga", 0.3333, 1.0, 0.1701], ["Ga", 0.1667, 0.1667, 0.1701], ["Ga", 0.3333, 0.5, 0.1701], ["Ga", 0.5, 0.8333, 0.1701], ["Ga", 0.5, 0.3333, 0.1701], ["Ga", 0.6667, 0.6667, 0.1701], ["Ga", 0.8333, 1.0, 0.1701], ["Ga", 0.6667, 0.1667, 0.1701], ["Ga", 0.8333, 0.5, 0.1701], ["Ga", 0.0, 0.8333, 0.1701], ["Ga", 1.0, 0.3333, 0.1701], ["N", 0.0, 0.5, 0.184], ["N", 0.1667, 0.8333, 0.184], ["N", 0.0, 0.0, 0.184], ["N", 0.1667, 0.3333, 0.184], ["N", 0.3333, 0.6667, 0.184], ["N", 0.3333, 0.1667, 0.184], ["N", 0.5, 0.5, 0.184], ["N", 0.6667, 0.8333, 0.184], ["N", 0.5, 0.0, 0.184], ["N", 0.6667, 0.3333, 0.184], ["N", 0.8333, 0.6667, 0.184], ["N", 0.8333, 0.1667, 0.184], ["Ga", 0.0, 0.5, 0.2267], ["Ga", 0.1667, 0.8333, 0.2267], ["Ga", 0.0, 0.0, 0.2267], ["Ga", 0.1667, 0.3333, 0.2267], ["Ga", 0.3333, 0.6667, 0.2267], ["Ga", 0.3333, 0.1667, 0.2267], ["Ga", 0.5, 0.5, 0.2267], ["Ga", 0.6667, 0.8333, 0.2267], ["Ga", 0.5, 0.0, 0.2267], ["Ga", 0.6667, 0.3333, 0.2267], ["Ga", 0.8333, 0.6667, 0.2267], ["Ga", 0.8333, 0.1667, 0.2267], ["N", 0.1667, 0.6667, 0.2407], ["N", 0.3333, 1.0, 0.2407], ["N", 0.1667, 0.1667, 0.2407], ["N", 0.3333, 0.5, 0.2407], ["N", 0.5, 0.8333, 0.2407], ["N", 0.5, 0.3333, 0.2407], ["N", 0.6667, 0.6667, 0.2407], ["N", 0.8333, 1.0, 0.2407], ["N", 0.6667, 0.1667, 0.2407], ["N", 0.8333, 0.5, 0.2407], ["N", 0.0, 0.8333, 0.2407], ["N", 1.0, 0.3333, 0.2407], ["H", 0.3333, 1.0, 0.263], ["H", 0.1667, 0.1667, 0.263], ["H", 0.3333, 0.5, 0.263], ["H", 0.5, 0.8333, 0.263], ["H", 0.6667, 0.6667, 0.263], ["H", 0.6667, 0.1667, 0.263], ["H", 0.8333, 0.5, 0.263], ["H", 0.0, 0.8333, 0.263], ["H", 1.0, 0.3333, 0.263], ["O", 0.6483, 0.5042, 0.9025], ["Al", 0.8913, 0.0431, 0.943], ["O", 0.3684, 0.5585, 0.7019], ["Al", 0.0315, 0.8098, 0.7957], ["Ta", 0.4406, 0.6933, 0.8097], ["Al", 0.5041, 0.1494, 0.9427], ["Al", 0.7008, 0.2545, 0.772], ["O", 0.1914, 0.9752, 0.6971], ["O", 0.7193, 0.6218, 0.7416], ["O", 0.9581, 0.4668, 0.6506], ["Al", 0.307, 0.4404, 0.8723], ["O", 0.2414, 0.1054, 0.8518], ["O", 0.4083, 0.6875, 0.9618], ["O", 0.0048, 0.856, 0.8666], ["O", 0.4366, 0.7699, 0.8448], ["Al", 0.9688, 0.3939, 0.729], ["Al", 0.9746, 0.3287, 0.6686], ["Ta", 0.0999, 0.0737, 0.8777], ["N", 0.3614, 0.4262, 0.7581], ["O", 0.1373, 0.4228, 0.8674], ["O", 0.3182, 0.5051, 0.91], ["N", 0.945, 0.0494, 0.8508], ["O", 0.4626, 0.5135, 0.8553], ["Al", 0.4937, 0.9171, 0.7546], ["O", 0.8765, 0.6429, 0.7889], ["O", 0.1662, 0.2029, 0.7057], ["O", 0.9858, 0.5349, 0.9637], ["O", 0.8639, 0.1659, 0.9604], ["O", 0.5826, 0.4675, 0.7901], ["O", 0.8474, 0.3276, 0.6959], ["Al", 0.8247, 0.1204, 0.8506], ["O", 0.0312, 0.9899, 0.6537], ["O", 0.7098, 0.4743, 0.6899], ["Al", 0.6432, 0.4727, 0.9391], ["Al", 0.2141, 0.3909, 0.7822], ["O", 0.0311, 0.4469, 0.9165], ["O", 0.1182, 0.8302, 0.9587], ["O", 0.5511, 0.1707, 0.9068], ["O", 0.894, 0.0574, 0.6995], ["O", 0.4885, 0.8477, 0.9036], ["Ta", 0.2635, 0.3927, 0.7213], ["Al", 0.7581, 0.0045, 0.6733], ["Al", 0.7476, 0.7649, 0.9385], ["O", 0.635, 0.2856, 0.6513], ["Al", 0.4391, 0.5789, 0.938], ["N", 0.4855, 0.9903, 0.9586], ["O", 0.6195, 0.724, 0.8012], ["O", 0.0984, 0.2745, 0.6526], ["Al", 0.6298, 0.1535, 0.8763], ["Ta", 0.5517, 0.4531, 0.7509], ["Al", 0.4548, 0.1277, 0.7378], ["O", 0.8193, 0.912, 0.9148], ["O", 0.4765, 0.996, 0.6536], ["O", 0.2786, 0.5217, 0.8081], ["O", 0.5893, 0.7009, 0.9205], ["O", 0.5964, 0.3071, 0.7481], ["N", 0.8164, 0.2781, 0.8644], ["N", 0.0671, 0.8421, 0.757], ["O", 0.1649, 0.8594, 0.8211], ["Ta", 0.9181, 0.6802, 0.7357], ["Ta", 0.128, 0.3461, 0.9201], ["O", 0.679, 0.0125, 0.8733], ["O", 0.945, 0.8488, 0.7103], ["Al", 0.6565, 0.8568, 0.894], ["O", 0.9391, 0.5236, 0.7433], ["O", 0.2954, 0.7568, 0.6902], ["O", 0.029, 0.025, 0.9616], ["Ta", 0.1029, 0.0045, 0.7341], ["O", 0.2899, 0.1128, 0.7472], ["Al", 0.8463, 0.5146, 0.8193], ["Ta", 0.8136, 0.058, 0.7355], ["Ta", 0.0629, 0.6585, 0.9335], ["Al", 0.1544, 0.158, 0.6678], ["O", 0.1028, 0.4353, 0.6979], ["O", 0.7667, 0.3561, 0.8018], ["O", 0.2447, 0.7225, 0.9286], ["O", 0.0008, 0.157, 0.9126], ["O", 0.7521, 0.874, 0.9661], ["O", 0.79, 0.6406, 0.9547], ["Al", 0.0266, 0.8354, 0.6742], ["Ta", 0.9824, 0.4506, 0.8722], ["O", 0.1436, 0.9967, 0.91], ["Ta", 0.5283, 0.3587, 0.6755], ["O", 0.6965, 0.7673, 0.8675], ["O", 0.9246, 0.8794, 0.8096], ["O", 0.6865, 0.8594, 0.6526], ["O", 0.3349, 0.1353, 0.9583], ["Al", 0.1652, 0.0052, 0.9464], ["O", 0.8895, 0.6843, 0.6514], ["O", 0.9962, 0.669, 0.6974], ["O", 0.1272, 0.2362, 0.8023], ["O", 0.2525, 0.8463, 0.8711], ["O", 0.6661, 0.048, 0.6991], ["O", 0.1822, 0.3583, 0.9588], ["O", 0.9925, 0.6298, 0.8945], ["O", 0.6476, 0.9096, 0.7478], ["Al", 0.8535, 0.821, 0.8478], ["O", 0.6292, 0.3238, 0.9582], ["O", 0.4437, 0.3756, 0.7108], ["O", 0.5497, 0.0875, 0.7678], ["N", 0.9617, 0.0468, 0.7582], ["O", 0.8179, 0.1679, 0.6526], ["O", 0.5211, 0.4832, 0.6502], ["O", 0.4772, 0.0464, 0.8528], ["Al", 0.7092, 0.6313, 0.803], ["O", 0.1156, 0.3871, 0.7499], ["Al", 0.426, 0.8777, 0.8705], ["Al", 0.0749, 0.7445, 0.8596], ["Al", 0.6726, 0.1943, 0.6814], ["Ta", 0.3414, 0.9367, 0.684], ["O", 0.8299, 0.2335, 0.7493], ["Al", 0.2543, 0.5907, 0.6815], ["Ta", 0.9589, 0.0725, 0.803], ["O", 0.1824, 0.8548, 0.6529], ["O", 0.4074, 0.7901, 0.781], ["O", 0.815, 0.1079, 0.8106], ["O", 0.5036, 0.1695, 0.6977], ["O", 0.2249, 0.2734, 0.8895], ["O", 0.3977, 0.9477, 0.727], ["Al", 0.8763, 0.5403, 0.6731], ["Al", 0.4219, 0.8308, 0.9392], ["N", 0.7648, 0.6118, 0.8394], ["Al", 0.2966, 0.9871, 0.8445], ["Al", 0.6331, 0.5763, 0.8687], ["O", 0.2498, 0.5656, 0.6451], ["N", 0.0058, 0.5726, 0.8409], ["O", 0.5036, 0.4871, 0.9585], ["O", 0.3274, 0.2054, 0.6542]]}, "definitions": "The barrier for holes is the channel's valence edge less the insulator's, and that for electrons is the insulator's conduction edge less the channel's. By our own rule, the glass's valence edge passes over one filled level for every 20 anions, which in oxides usually puts it 0.2 to 0.7 eV under the highest, and with nitrogen can put it further. Its conduction edge passes over up to as many empty levels that are spread over fewer than ten atoms.", "run_times": ["r²SCAN and HSE06 on the channel's crystal (4 atoms): 11 s on 16 vCPUs (Intel Xeon).", "melt, quench and vibrations of the glass with PET-MAD, 6 runs (117 atoms): 2,170 to 2,951 s each on 4 vCPUs (AMD EPYC).", "r²SCAN relaxation of the glass in the DFT code, 6 runs (117 atoms): 241 to 539 s each on 16 vCPUs (AMD EPYC, Intel Xeon).", "levels of the glass in the DFT code, once with HSE06 and twice with dielectric-dependent PBE0, 6 runs (117 atoms): 189 to 455 s each on 16 vCPUs (AMD EPYC).", "melt and quench of the insulator on the channel with PET-MAD, 10 runs (296 atoms): 775 to 1,943 s each on 16 vCPUs (AMD EPYC, Intel Xeon).", "r²SCAN relaxation of the stack in the DFT code, 10 runs (386 atoms): 310 to 658 s each on 16 vCPUs (AMD EPYC, Intel Xeon)."]}